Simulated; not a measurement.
{"formula": "C14H34N12O12S4", "space_group": "P-1", "property": "Bader charges", "method": {"name": "r²SCAN+rVV10, with Bader's analysis of the density", "program": "our DFT code", "known_error": "In our tests on over 100 crystals, our DFT code's and VASP's mean charges of an element differed by 0.01 e in the median, and by about 0.3 e at most, in perchlorates, where our DFT code's match a calculation with all the electrons."}, "notes": ["Sites are numbered by element in the order of the structure's list, and are given only where an element's atoms differ by 0.05 e or more.", "A Bader charge is not an oxidation state: in a salt it's usually smaller, and in an alloy it also counts how the atoms share the space.", "Our own script averages the atoms' charges, and gives any maximum of the density on a bond between two like atoms of a non-metal or metalloid to those atoms.", "The remaining notes are on the crystal's structure and ground state.", "In a crystal of molecules, the gap in r²SCAN+rVV10 was typically 35 to 45% narrower than by G₀W₀ in our tests."], "values": {"mean_charges_e": {"C": 0.48, "H": 0.37, "O": -1.41, "N": -1.32, "S": 3.36}, "charges_of_unlike_sites_e": {"C1": 0.0, "C2": -0.14, "C3": 1.83, "C4": -0.01, "C5": 0.0, "C6": -0.13, "C7": 1.84, "H1": 0.48, "H2": 0.08, "H3": 0.49, "H4": 0.09, "H5": 0.48, "H6": 0.5, "H7": 0.5, "H8": 0.5, "H9": 0.51, "H10": 0.05, "H11": 0.51, "H12": 0.08, "H13": 0.5, "H14": 0.5, "H15": 0.5, "H16": 0.5, "H17": 0.06, "N1": -1.28, "N2": -1.33, "N3": -1.33, "N4": -1.33, "N5": -1.34, "N6": -1.33}, "mean_basin_volumes_Å3": {"C": 7.7, "H": 3.6, "O": 17.2, "N": 16.7, "S": 5.1}}, "structure": {"cell": {"a": 7.401, "b": 9.694, "c": 9.832, "alpha": 76.35, "beta": 82.81, "gamma": 87.52}, "sites": [["C", "2i", 0.0016, 0.3877, 0.1211], ["C", "2i", 0.0131, 0.2672, 0.2472], ["C", "2i", 0.0487, 0.7039, 0.2215], ["C", "2i", 0.1619, 0.448, 0.0455], ["C", "2i", 0.1643, 0.5591, 0.9262], ["C", "2i", 0.3439, 0.6173, 0.853], ["C", "2i", 0.4908, 0.1052, 0.6228], ["H", "2i", 0.0741, 0.4558, 0.6313], ["H", "2i", 0.105, 0.7385, 0.6737], ["H", "2i", 0.1028, 0.1676, 0.9177], ["H", "2i", 0.1354, 0.2743, 0.2966], ["H", "2i", 0.1601, 0.5419, 0.3559], ["H", "2i", 0.2255, 0.2933, 0.7911], ["H", "2i", 0.2058, 0.8323, 0.0658], ["H", "2i", 0.2182, 0.1152, 0.6059], ["H", "2i", 0.2332, 0.8843, 0.3913], ["H", "2i", 0.2892, 0.4059, 0.0826], ["H", "2i", 0.3265, 0.714, 0.1876], ["H", "2i", 0.3365, 0.729, 0.7993], ["H", "2i", 0.3397, 0.7407, 0.4967], ["H", "2i", 0.3513, 0.2449, 0.4837], ["H", "2i", 0.3532, 0.9637, 0.7827], ["H", "2i", 0.411, 0.0365, 0.2144], ["H", "2i", 0.4436, 0.606, 0.9279], ["O", "2i", 0.0182, 0.9911, 0.3355], ["O", "2i", 0.124, 0.9083, 0.8775], ["O", "2i", 0.2056, 0.0957, 0.1143], ["O", "2i", 0.3115, 0.5548, 0.6129], ["O", "2i", 0.382, 0.4081, 0.3341], ["O", "2i", 0.4533, 0.3766, 0.7873], ["N", "2i", 0.0436, 0.5996, 0.3399], ["N", "2i", 0.1049, 0.2439, 0.8274], ["N", "2i", 0.2067, 0.7595, 0.1583], ["N", "2i", 0.347, 0.84, 0.433], ["N", "2i", 0.3412, 0.1602, 0.5677], ["N", "2i", 0.4791, 0.9925, 0.7318], ["S", "2i", 0.0305, 0.0976, 0.2017], ["S", "2i", 0.4395, 0.5278, 0.7191]], "relaxed_in": "r²SCAN+rVV10", "starting_structure": "a measured one from the Crystallography Open Database"}, "ground_state": {"method": "r²SCAN+rVV10", "program": "our DFT code", "energy_above_hull_meV_per_atom": 86, "magnetic_order": "none"}, "notes_on_the_results": {"notes": ["The basins leave out 3% of the cell, where the density is under 0.001 electrons per bohr³."]}, "run_times": {"this_property": ["Our DFT code, r²SCAN+rVV10 single point with Bader charges (76 atoms, 60 k-points): 42 s on 16 vCPUs (AMD EPYC)."]}}